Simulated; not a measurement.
{"formula": "Ba3Cd2As4", "space_group": "C2/m", "property": "Bader charges", "method": {"name": "r²SCAN+rVV10, with Bader's analysis of the density", "program": "our DFT code", "known_error": "In our tests on over 100 crystals, our DFT code's and VASP's mean charges of an element differed by 0.01 e in the median, and by about 0.3 e at most, in perchlorates, where our DFT code's match a calculation with all the electrons."}, "notes": ["Sites are numbered by element in the order of the structure's list, and are given only where an element's atoms differ by 0.05 e or more.", "A Bader charge is not an oxidation state: in a salt it's usually smaller, and in an alloy it also counts how the atoms share the space.", "Our own script averages the atoms' charges, and gives any maximum of the density on a bond between two like atoms of a non-metal or metalloid to those atoms.", "Electrons between the atoms, as in an electride, count as an atom's unless the density has a maximum there."], "caution": "The crystal's structure or ground state is in some doubt; see the notes after the results.", "values": {"mean_charges_e": {"Ba": 1.32, "Cd": 0.34, "As": -1.16}, "charges_of_unlike_sites_e": {"As1": -1.25, "As2": -1.07}, "mean_basin_volumes_Å3": {"Ba": 27.8, "Cd": 22.2, "As": 34.3}}, "structure": {"cell": {"a": 17.075, "b": 4.6, "c": 7.29, "beta": 112.24}, "sites": [["Ba", "2a", 0, 0, 0], ["Ba", "4i", 0.1425, 0, 0.5782], ["Cd", "4i", 0.3313, 0, 0.0292], ["As", "4i", 0.2073, 0, 0.1907], ["As", "4i", 0.4946, 0, 0.3256]], "relaxed_in": "r²SCAN+rVV10", "starting_structure": "a measured one from the Crystallography Open Database"}, "ground_state": {"method": "r²SCAN+rVV10", "program": "our DFT code", "energy_above_hull_meV_per_atom": 0, "magnetic_order": "none"}, "notes_on_the_results": {"notes": ["The remaining notes are on the crystal's structure and ground state.", "The ground state's bands, in r²SCAN+rVV10, touch or overlap only slightly, and that functional can close a real gap."]}, "run_times": {"this_property": ["Our DFT code, r²SCAN+rVV10 single point with Bader charges (9 atoms, 160 k-points): 38 s on 4 vCPUs (AMD EPYC)."]}}